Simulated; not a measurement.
{"step": "cyclo[CCCH2CHCHCHCHCH]* → cyclo[CCCH2CHCHCCHCH]* + H*", "face": "IrAl(110)", "about": "Part of a network of reactions for the thermal atomic layer deposition of IrAl on itself. The slab was cut from the crystal at rev-vdW-DF2's lattice (a = 3.006 Å), and is 6.5 Å thick, with its lowest 50% of atoms held and Al and Ir outermost. In rev-vdW-DF2 it had the lowest surface energy, by only 1 to 3%, of 8 endings of 5 low-index faces that aren't polar, each in its smallest cell, at chemical potentials midway between those of the film's equilibria with its two neighbouring solids. In rev-vdW-DF2's tests of this slab with Cl, CO and an adatom, a finer k-mesh than the energies' moved an energy of adsorption by up to 0.04 eV (2.2%), a wider cell (where the site was the same) by 0.02 eV (1.0%), and more held layers by 0.08 eV (4.1%), where the percentages are of those energies' mean size.", "method": "Plane-wave PAW DFT in our DFT code. rev-vdW-DF2 made the structures and vibrations, from starts that learned potentials proposed, and r²SCAN+rVV10, optB88-vdW and RPBE are single points on those structures. optB88-vdW is close kin to rev-vdW-DF2, so their agreement shows little, and RPBE has no dispersion, so it binds large fragments too weakly. A star marks what is adsorbed. Each fragment is alone in its cell on a clean face, where a film that grows is crowded and rough. Energies are electronic, with no zero-point energy unless they say so. The slab is Al32Ir32, with its lowest 32 atoms held, in a cell of 1.02 nm² by 22.5 Å, with a dipole correction. Its k-mesh is 2×2 shifted for structures and 3×3 for energies, which are extrapolated from a Gaussian smearing of 0.2 eV. Each energy had a search for lower electronic states. rev-vdW-DF2's also tested for a magnet, and the other methods have spin only where it found one. Wavenumbers are with the slab held still, so by the reduced mass the stretch of a bond to one of its atoms is too low, by up to about half where that atom is much the lighter. Reactants and products are each at their lowest found, and apart, from runs that aren't among those timed here. Atoms count as bonded within 1.22 times the sum of their covalent radii plus 0.1 Å, and hollows of different stacking aren't told apart.", "search": "The learned potential PET-MAD began 18 scans and 40 guesses with the bonds half made, and refined the lowest, which it also tried at 24 other places. Another learned potential climbed from 32 copies of the lowest tops. DFT tried 2 of the lowest paths, and a lower one may exist. Moves between sites and conformers are taken to be faster than the step. One calculator jumped between all these structures, which is the likely cause of any warning on its trajectory's energy.", "known_errors": ["Against 15 barriers of small molecules on Ru, Rh, Ir and NiAl, derived from measurements (three are those of functionals that match molecular beams, one of them RPBE), the mean absolute error was 0.41 eV (46% of the mean size) in rev-vdW-DF2, 0.50 (55%) in r²SCAN+rVV10, 0.35 (39%) in optB88-vdW and 0.16 (18%) in RPBE. On average rev-vdW-DF2 put the 7 from the gas 0.56 eV (77%) too low, the 5 splittings on the surface 0.29 eV (31%) too low and the 3 recombinations 0.28 eV (22%) too high. In rev-vdW-DF2, 29 differences between them of over 0.2 eV (0.87 on average) were 58% off, and 86% had the right sign. So rev-vdW-DF2 missed our pass mark (0.2 eV and 25%, with differences under 50% off and 85% right in sign). RPBE met it. Trends between faces are barely tested. No measured case had a halogen, a precursor or a large ligand, or was on Mo or a silicide.", "A random 162 steps were searched again on PET-MAD alone, about three times as hard and from another seed. In rev-vdW-DF2 its top was over 0.1 eV lower (about 14% of a typical barrier) in 24, and that much higher in 11. Only 10 of the lower ones were converged saddles that lead to the products, and those were at most 0.5 eV lower.", "As a test of the program alone, VASP made r²SCAN+rVV10 single points on the same structures for 1099 steps of smaller fragments without spin. Its barriers differed from our DFT code's by a mean 0.004 eV (0.6% of their mean size), and by at most 0.03."], "outcome": "The top is a saddle that was converged on DFT's forces, with a negative curvature along its mode. DFT relaxations from its two sides gave the structures before and after it. Those could stop at 0.05 eV/Å, so either may be a shelf and no true minimum.", "top_above_the_reactants_eV": {"rev-vdW-DF2": 1.39, "r²SCAN+rVV10": 1.37, "optB88-vdW": 1.51, "RPBE": 1.46, "range": "0.14 eV, 10% of their mean size (0.14 eV without RPBE)"}, "reaction_energy_eV": {"rev-vdW-DF2": 0.26, "r²SCAN+rVV10": 0.18, "optB88-vdW": 0.34, "RPBE": 0.29, "range": "0.16 eV, 60% of their mean size (0.16 eV without RPBE)", "signs": "agree"}, "rates": {"about": "By transition-state theory, at kT/h over the highest in free energy of the top and the two sides, with no tunnelling, diffusion or count of equivalent paths. Where two fragments meet, a constant is per site, and is to be multiplied by both coverages. The adsorbate's atoms vibrate harmonically on a rigid slab, with imaginary modes and those under 50 cm⁻¹ raised to that, which understates the entropy of what is loosely bound.", "°C": [200, 300, 400], "forward": {"rev-vdW-DF2_zero_point_change_to_the_top_eV": -0.21, "rev-vdW-DF2_prefactor_over_the_top_at_300_°C_per_s": "1.1e+13", "log10_rate_constant_per_s": {"rev-vdW-DF2": [0.4, 2.7, 4.3], "r²SCAN+rVV10": [0.6, 2.8, 4.4], "optB88-vdW": [-0.9, 1.6, 3.4], "RPBE": [-0.4, 2.0, 3.8], "range": [1.5, 1.2, 1.0], "range_without_RPBE": [1.5, 1.2, 1.0]}}, "backward": {"rev-vdW-DF2_zero_point_change_to_the_top_eV": -0.03, "rev-vdW-DF2_prefactor_over_the_top_at_300_°C_per_s": "4.2e+12", "log10_rate_constant_per_s": {"rev-vdW-DF2": [0.9, 3.0, 4.4], "r²SCAN+rVV10": [0.3, 2.4, 4.0], "optB88-vdW": [0.6, 2.7, 4.2], "RPBE": [0.6, 2.7, 4.2], "range": [0.6, 0.6, 0.4], "range_without_RPBE": [0.6, 0.6, 0.4]}}}, "in_rev-vdW-DF2": {"apart": {"cyclo[CCCH2CHCHCHCHCH]*": "C to 1 Al and 1 Ir (×2); C to 1 Ir (×3)", "cyclo[CCCH2CHCHCCHCH]*": "C to 1 Al and 1 Ir (×2); C to 1 Ir (×3)", "H*": "H to 1 Ir"}, "along_the_path": {"before": {"eV_against_the_top_on_the_structures_mesh": -1.44, "parting_C10–H11_Å": 1.1, "bonded": "C to 1 Al and 1 Ir (×2); C to 1 Ir (×3)"}, "top": {"eV_against_the_top_on_the_structures_mesh": 0.0, "parting_C10–H11_Å": 1.7, "bonded": "C to 1 Al and 1 Ir (×2); C to 1 Ir (×3); H to 1 Ir"}, "after": {"eV_against_the_top_on_the_structures_mesh": -0.16, "parting_C10–H11_Å": 2.27, "bonded": "C to 1 Al and 1 Ir (×3); C to 1 Ir (×2); H to 1 Al and 1 Ir"}}, "at_the_top": {"bonds_to_the_slab_Å": {"C1–Ir(s)": [2.09], "C1–Al(s)": [2.27], "C2–Ir(s)": [2.11], "C2–Al(s)": [2.15], "C6–Ir(s)": [2.32], "C8–Ir(s)": [2.21], "C10–Ir(s)": [2.04], "H11–Ir(s)": [1.68]}, "own_bonds_Å": {"C1–C2": 1.39, "C2–C3": 1.52, "C3–C6": 1.54, "C6–C8": 1.43, "C8–C10": 1.48, "C10–C12": 1.47, "C1–C14": 1.46, "C12–C14": 1.35}, "bader_charge_e": -1.06, "bader_charges_e": {"C1": -0.32, "C2": -0.43, "C3": 0.03, "C6": -0.12, "C8": -0.09, "C10": -0.22, "C12": -0.04, "C14": -0.03}, "work_function_eV": {"clean": 5.22, "with_it": 4.1}, "d_band_centre_of_the_bonded_atoms_when_clean_eV": -1.69, "largest_move_of_a_slab_atom_Å": 0.23, "wavenumbers_cm-1": "844i 143 154 204 231 269 287 345 351 404 411 446 496 512 586 623 654 724 753 771 825 889 893 906 957 966 1055 1096 1126 1153 1167 1228 1294 1325 1357 1399 1415 1517 1799 2896 2946 2962 3007 3040 3061", "structure_Å": "C1 0.00 0.00 1.55; C2 0.68 1.21 1.48; C3 0.49 2.36 2.46; H4 0.23 1.97 3.46; H5 1.44 2.91 2.56; C6 -0.62 3.35 2.08; H7 -0.48 4.35 2.50; C8 -1.98 2.93 1.96; H9 -2.76 3.56 2.41; C10 -2.33 1.51 1.73; H11 -3.99 1.58 1.36; C12 -2.10 0.43 2.70; H13 -2.88 0.20 3.44; C14 -0.98 -0.33 2.58; H15 -0.84 -1.22 3.19; Al(s) -0.62 1.26 -0.23; Ir(s) 0.32 -1.18 -0.15; Ir(s) 1.97 1.22 -0.19; Ir(s) -1.48 3.72 -0.04; Ir(s) -3.21 1.29 -0.10"}}, "run_times": ["a search for a fragment's poses with the learned potential PET-MAD (79 atoms): 495 s on 16 vCPUs (Intel Xeon).", "a search for a step's saddles with the learned potential PET-MAD (79 atoms): 273 s on 16 vCPUs (AMD EPYC).", "rev-vdW-DF2 search for a saddle and its ends in our DFT code, with the learned potential PET-MAD choosing the steps (79 atoms): 945 s on 16 vCPUs (Intel Xeon).", "rev-vdW-DF2 relaxation of a slab in our DFT code (64 atoms): 18 s on 16 vCPUs (AMD EPYC).", "rev-vdW-DF2 single point on a slab in our DFT code, with a search for lower electronic states, 3 runs (64 to 79 atoms): 18 to 279 s each on 16 vCPUs (AMD EPYC, Intel Xeon).", "r²SCAN+rVV10 single point on a slab in our DFT code, with a search for lower electronic states, 2 runs (64 to 79 atoms): 67 to 80 s each on 16 vCPUs (AMD EPYC).", "optB88-vdW single point on a slab in our DFT code, with a search for lower electronic states, 2 runs (64 to 79 atoms): 24 to 107 s each on 16 vCPUs (AMD EPYC, Intel Xeon).", "RPBE single point on a slab in our DFT code, with a search for lower electronic states, 2 runs (64 to 79 atoms): 18 to 75 s each on 16 vCPUs (AMD EPYC, Intel Xeon).", "searches for saddles and their ends with a learned potential, and not DFT (79 atoms): 19 s on one shared H100.", "rev-vdW-DF2 force constants of an adsorbate by finite differences in our DFT code, 3 runs (79 atoms): 248 to 486 s each on 16 vCPUs (AMD EPYC)."]}